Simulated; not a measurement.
{"formula": "LiSrGaP2", "space_group": "C2/m", "property": "electric field gradients and quadrupole couplings", "method": {"name": "r²SCAN", "program": "dft", "known_error": "In our tests on 74 crystals, 83 quadrupole couplings of various elements lay typically 10% from the measured ones, and within 25% four times in five, though small ones can be far off."}, "notes": ["The gradients are for atoms at rest. Vzz is the tensor's principal value of largest size. A coupling is the size of eQVzz/h, for the isotope's tabulated quadrupole moment Q (Stone, IAEA, INDC(NDS)-0833, 2021). A site's number counts its element's sites in the structure's order."], "structure": {"cell": {"a": 13.013, "b": 4.015, "c": 9.755, "beta": 124.55}, "sites": [["Li", "4i", 0.1483, 0, 0.4273], ["Sr", "4i", 0.3106, 0, 0.8564], ["Ga", "4i", 0.4638, 0, 0.3161], ["P", "4i", 0.0612, 0, 0.8464], ["P", "4i", 0.3362, 0, 0.419]], "relaxed_in": "r²SCAN", "starting_structure": "a calculated one from the Alexandria database"}, "values": {"sites": {"Li": {"Vzz_1e21_V_per_m2": -0.055, "asymmetry": 0.74, "isotope": "7Li", "quadrupole_coupling_size_MHz": 0.053, "highest_NQR_line_MHz": 0.029}, "Sr": {"Vzz_1e21_V_per_m2": 5.62, "asymmetry": 0.57, "isotope": "87Sr", "quadrupole_coupling_size_MHz": 41.5, "highest_NQR_line_MHz": 6.73}, "Ga": {"Vzz_1e21_V_per_m2": -1.72, "asymmetry": 0.13, "Vzz_axis": "along a", "isotope": "69Ga", "quadrupole_coupling_size_MHz": 7.1, "highest_NQR_line_MHz": 3.56}, "P1": {"Vzz_1e21_V_per_m2": 5.52, "asymmetry": 0.67}, "P2": {"Vzz_1e21_V_per_m2": -7.22, "asymmetry": 0.52}}}, "ground_state": {"method": "r²SCAN", "program": "dft", "energy_above_hull_meV_per_atom": 59, "magnetic_order": "none"}, "notes_on_the_results": {"notes": ["By Löwdin's projections, Ga's p orbital along the axis of Vzz holds 0.67 electrons, and the two across it 0.63 each on average. These counts move charge from anions to cations, so they compare only between sites with like neighbours, and to about 0.03 electron. In our tests an imbalance of under 0.2 electron followed the gradient poorly.", "The remaining notes are on the crystal's structure and ground state.", "The crystal lies 59 meV per atom above another structure of this formula, one from our own calculations in space group P2_1/c.", "At its size, the gap in r²SCAN is typically 20 to 40% too narrow, by our tests, and can be under half the real one."]}, "run_times": {"this_property": ["r²SCAN single point with electric field gradients (10 atoms, 200 k-points): 22 s on 4 vCPUs (Intel Xeon).", "r²SCAN single point (10 atoms, 200 k-points): 25 s on 4 vCPUs (Intel Xeon).", "Together these used 3.1 vCPU-minutes."]}}